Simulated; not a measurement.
{"formula": "Ti3Ir2Pt", "space_group": "Cmmm", "property": "orbital make-up of the electronic states", "method": {"name": "r²SCAN, with Löwdin's projections of the states", "program": "our DFT code", "known_error": "In our tests on 61 crystals, our DFT code and VASP agreed within 0.05 eV on a centre and 1 point on a share nine times in ten, but another choice of orbitals often changes a share by 10 to 60% of itself, and typically moves a centre by 0.1 eV, or by 0.3 for an early metal's d and 0.7 for a metal's p."}, "notes": ["Our DFT code projects the states on free atoms' orbitals, made orthogonal by Löwdin's method, and our own script averages over energy, so counts and shares are approximate.", "A shell's centre is the mean energy of the middle 80% of its filled states, over all its element's atoms, and its marks are the means around their 10% and 90% points. Its count includes its share of the bonds, so a formally empty shell has one too.", "Energies are from the Fermi level, and states are counted down to −12 eV, or −17 for Ti 3d. A shell may have gaps between its marks, so its centre is a mean and needn't be a level. Weight in a distant band can pull a mark far out, and the centre too.", "Densities of states are of both spins, and are converged to about 5%, except beside narrow peaks and in dips. Those at the Fermi level are averaged over about 0.1 eV, so beside a steep edge they take in its tail.", "The rest of the states lies in shells that aren't named, such as most elements' outer s, or in no orbital, as between the atoms. Most metals' empty p shells aren't projected on, so their neighbours' counts and shares take in part of that weight.", "These states are calculated without spin–orbit coupling, which would split Ir 5d and Pt 5d."], "caution": "The crystal's structure or ground state is in some doubt; see the notes after the results.", "structure": {"cell": {"a": 4.078, "b": 12.209, "c": 3.622}, "sites": [["Ti", "2a", 0, 0, 0], ["Ti", "4i", 0, 0.3313, 0], ["Ir", "4j", 0, 0.1658, 0.5], ["Pt", "2c", 0.5, 0, 0.5]], "relaxed_in": "r²SCAN", "starting_structure": "a calculated one from the Alexandria database"}, "values": {"filled_shells": {"Ti 3d": {"electrons_per_atom": 2.8, "centre_eV": -2.46, "lower_mark_eV": -5.3, "upper_mark_eV": -0.2}, "Ir 5d": {"electrons_per_atom": 8.0, "centre_eV": -3.38, "lower_mark_eV": -5.3, "upper_mark_eV": -1.6}, "Pt 5d": {"electrons_per_atom": 8.8, "centre_eV": -4.34, "lower_mark_eV": -5.7, "upper_mark_eV": -2.3}}, "states_at_the_fermi_level_per_eV_per_atom": 0.79, "mean_states_per_eV_per_atom_in_ranges_from_the_fermi_level": {"−1.5 to 0 eV": 0.67, "−0.3 to 0 eV": 0.95, "0 to 0.3 eV": 0.68, "0 to 1.5 eV": 0.97}, "shares_at_the_fermi_level_percent": {"Ti 3d": 69, "Ir 5d": 13, "Pt 5d": 5, "the rest": 13}, "states_at_the_fermi_level_per_eV_per_atom_of_its_element": {"Ti 3d": 1.1, "Ir 5d": 0.31, "Pt 5d": 0.22}}, "ground_state": {"method": "r²SCAN", "program": "our DFT code", "energy_above_hull_meV_per_atom": 38, "magnetic_order": "antiferromagnetic"}, "notes_on_the_results": {"notes": ["Within 1.5 eV of the Fermi level the density of states, per eV and atom and averaged over about 0.1 eV, is highest (1.69) at the upper end of that range. Within 1.5 eV of the Fermi level it is lowest (0.47) at −0.75 eV.", "The remaining notes are on the crystal's structure and ground state.", "DFT often gives a metal weak moments that the real one lacks, so this one's may not be real."]}, "run_times": {"this_property": ["Our DFT code, r²SCAN single point with density of states (12 atoms, 405 k-points, 2,601-point k-mesh for the density of states, spin-polarised): 71 s on 16 vCPUs (AMD EPYC)."]}}